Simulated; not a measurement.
{"formula": "K2UF6", "space_group": "P-62m", "property": "orbital make-up of the electronic states", "method": {"name": "r²SCAN+U (U = 1 eV on uranium), with Löwdin's projections of the states", "program": "dft", "known_error": "We haven't tested it with a U on an f shell, and without a U another choice of orbitals often changes a share by 10 to 60% of itself, and typically moves a centre by 0.1 eV, or by 0.3 for an early metal's d and 0.7 for a metal's p."}, "notes": ["The DFT code projects the states on free atoms' orbitals, made orthogonal by Löwdin's method, and our own script averages over energy, so counts and shares are approximate.", "A shell's centre is the mean energy of the middle 80% of its filled states, over all its element's atoms, and its marks are the means around their 10% and 90% points. Its count includes its share of the bonds, so a formally empty shell has one too.", "What a shell has below the lowest energy that is counted, as in the 2s bands of N, O and F, is left out, so its count can be short.", "Energies are from the valence-band top, and states are counted down to −12 eV, or −17 for K 3p. A shell may have gaps between its marks, so its centre is a mean and needn't be a level. Weight in a distant band can pull a mark far out, and the centre too.", "The U lowers the filled states of the shell that it acts on and raises the empty ones, so these figures depend on its size.", "In reality the 5f states of U are much changed by spin–orbit coupling and by correlation, which are left out, so their figures are only a rough guide.", "The shares of the highest filled and the lowest empty state are means over any states that are degenerate with them. Those within 0.3 eV can differ, since a flatter band nearby can outweigh that state.", "The rest of the states lies in shells that aren't named, such as most elements' outer s, or in no orbital, as between the atoms. Most metals' empty p shells aren't projected on, so their neighbours' counts and shares take in part of that weight.", "The d shell of U is wide enough to take in part of the neighbours' states, so its weight in the filled states can be too high.", "The remaining notes are on the crystal's structure and ground state.", "The ground state's moments on uranium are the spins alone, without the orbital moments that spin–orbit coupling brings. The real moments on uranium, and their order, may be quite different, or they may vanish.", "In our tests on UO₂, CeO₂ and CeF₃, the gap in r²SCAN+U was about 1 to 3 eV too narrow (against the measured gaps in Chen and Kaltsoyannis, J. Phys. Chem. C 126, 11426, 2022; Lukens et al., Chemical Science, 2023; and Itoh et al., Journal of Luminescence, 2009).", "With spin–orbit coupling a gap in r²SCAN+U is usually too narrow, so it needn't be nearer the real one than the gap without.", "r²SCAN+U can choose the wrong magnetic order, or give one to a crystal that really has none."], "caution": "The crystal's structure or ground state is in some doubt; see the notes after the results.", "values": {"filled_shells": {"K 3p": {"electrons_per_atom": 6.0, "centre_eV": -12.0, "lower_mark_eV": -12.1, "upper_mark_eV": -11.9}, "U 6d": {"electrons_per_atom": 1.1, "centre_eV": -5.29, "lower_mark_eV": -5.9, "upper_mark_eV": -3.9}, "U 5f": {"electrons_per_atom": 2.5, "centre_eV": -0.96, "lower_mark_eV": -4.6, "upper_mark_eV": 0.0}, "F 2p": {"electrons_per_atom": 5.6, "centre_eV": -4.08, "lower_mark_eV": -5.6, "upper_mark_eV": -3.1}}, "shares_within_0.3_eV_of_the_valence_band_top_percent": {"U 5f": 90, "F 2p": 8, "the rest": 1}, "shares_within_0.3_eV_of_the_conduction_band_bottom_percent": {"U 5f": 94, "F 2p": 5, "the rest": 1}, "shares_of_the_highest_filled_state_percent": {"U 5f": 89, "F 2p": 10, "the rest": 1}, "shares_of_the_lowest_empty_state_percent": {"U 5f": 94, "F 2p": 4, "U 6d": 1, "the rest": 1}}, "structure": {"cell": {"a": 6.548, "c": 3.713}, "sites": [["K", "2c", "1/3", "2/3", 0], ["U", "1b", 0, 0, 0.5], ["F", "3f", 0.2272, 0, 0], ["F", "3g", 0.6536, 0, 0.5]], "relaxed_in": "r²SCAN+U (U = 1 eV on uranium)", "starting_structure": "a measured one from the Crystallography Open Database"}, "ground_state": {"method": "r²SCAN+U", "program": "dft", "energy_above_hull_meV_per_atom": 0, "magnetic_order": "antiferromagnetic"}, "notes_on_the_results": {"notes": ["The highest energy at which K 3p holds most of the states is −11.84 eV, and the next band begins 5.60 eV above that.", "The remaining notes are on the crystal's structure and ground state.", "The electrons with a U may settle in several states, and this is the lowest that a search found in this cell."]}, "run_times": {"this_property": ["r²SCAN+U single point with density of states (18 atoms, 100 k-points, 800-point k-mesh for the density of states, spin-polarised): 40 s on 16 vCPUs (AMD EPYC)."]}}